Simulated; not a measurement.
{"material": "Fd-3m ScNi₂(111) on P6₃/mmc Tb(0001)", "family": "joints between two conductors", "design": {"substrate": "Tb", "film": "ScNi2", "fit": 1}, "method": "One abrupt interface between two stoichiometric slabs in vacuum, at 0 K, with the film strained to the substrate. Indices are on the axes of each space group's standard setting. Each crystal was relaxed beforehand in r²SCAN+rVV10 in VASP. The learned potential PET-MAD ranked its faces and endings, and with D3 chose the arrangement, and but for magnetic metals and some other magnets set the film's thinning and inner displacements and each slab's far face, which DFT holds as they are. r²SCAN+rVV10 in our DFT code (PAW, 480 eV, dipole correction) relaxed up to 6 Å on each side of the interface, and the same atoms of each slab alone, for up to three pairs of endings. The values are those of the pair with the highest work of separation less the cost of its two cuts, which is the potential's less what the bare slabs gain in DFT.", "check_against_measurements": {"summary": "The works were compared with published values for 30 pairs. The 6 pairs of solid elements, whose values rest on estimated surface energies, were 0.27 J/m² off (root mean square), but the 24 of a metal on a carbide, nitride or boride, mostly measured as liquid drops and then raised by 28% (the median by which the solid metals' calculated surface energies exceed their liquids' measured surface tensions), were 1.3 J/m² too high on average, and their differences hardly beat predicting none (1.15 against 1.26 J/m²). The work functions of 41 faces, nearly all of elements, were 0.31 eV off, and 0.11 eV too low on average. Works between other compounds, and the distance, are unchecked. About a fifth of the library was added after this comparison: most of its magnets, ordered alloys and semimetals, every crystal of over 24 atoms, and those with Pr, Nd or a noble gas.", "properties": {"work of separation": {"bar": "missed, with an error in a change of 1.18 J/m², against a bar of 0.45 and 1.44 for predicting no change", "least_change_taken_as_resolved": "1.45 J/m²"}, "contact potential": {"bar": "missed, with an error in a change of 0.41 eV, against a bar of 0.30 and 0.82 for predicting no change", "least_change_taken_as_resolved": "0.45 eV"}}}, "known_limit": "Where our DFT code holds a lanthanide's 4f shell in the core, it uses pslibrary's PAW files with an added f projector. That projector was set by agreement with VASP, so a repeat in VASP isn't wholly independent.", "warnings": ["The 4f electrons of Tb are held in the core, as for a trivalent atom, by pslibrary's PAW files with an added f projector that was set by agreement with VASP.", "Nothing tests how far the two crystals would react in time, or whether this interface could be grown. Other faces, endings or oxygen contents can give very different values."], "substrate": {"formula": "Tb", "space_group": "P6_3/mmc", "lattice_lengths_A": [3.636, 3.636, 5.632], "face": "(0001)", "cells_in_the_ending": 1, "outer_planes_before_relaxing": "Tb, Tb at 2.8 Å", "bare_work_function_eV": 3.35}, "film": {"formula": "ScNi2", "space_group": "Fd-3m", "lattice_lengths_A": [6.838, 6.838, 6.838], "face": "(111)", "cells_in_the_ending": 1, "outer_planes_before_relaxing": "Ni₃, Sc at 1.5 Å, Ni at 2.0 Å, Sc at 2.5 Å", "on_the_relaxed_bare_face": "each element's outermost atom lies at a depth of 0.0 Å for Ni and 1.1 Å for Sc", "note": "The lattice lengths are the unstrained crystal's, and the bare levels the strained film's.", "bare_work_function_eV": 4.79}, "fit": "4 cells of ScNi₂(111) on 7 of Tb(0001), with [01-1] along [5-4-10], in 80.2 Å² and 107 atoms; the film is strained by −0.5% and −0.5% in the plane and +0.5% along its normal", "values": {"work_of_separation_J_per_m2": 3.73, "shortest_distance_across_A": 2.48, "contact_potential_eV": 1.44}, "standard_errors": {}, "definitions": {"work_of_separation_J_per_m2": "The energy to part the interface into two relaxed slabs, with the film still strained.", "shortest_distance_across_A": "The shortest distance between an atom of the substrate and one of the film.", "contact_potential_eV": "The film's work function less the substrate's, on the bare faces that join."}, "search": ["the learned potential PET-MAD, with D3's dispersion, relaxed 48 placings of 3 pairs of endings, and has a work of separation of 3.73 J/m² for this one", "Tb ends, before relaxing and in one cell of its face, in Tb, Tb at 2.8 Å", "ScNi₂ ends, before relaxing and in one cell of its face, in Ni₃, Sc at 1.5 Å, Ni at 2.0 Å, Sc at 2.5 Å", "the potential has no spin, and was given Y in place of Tb"], "other_endings": ["in the same DFT with ScNi₂ ending in Sc, Ni at 0.5 Å, Sc at 1.0 Å, Ni₃ at 2.5 Å, which ranks 1.05 J/m² behind: contact potential +0.41 eV and work of separation 2.68 J/m², with a bare work function of 3.76 eV for ScNi₂ and Ni–Tb nearest across (its joined cell's furthest atom, of Tb, moved 0.51 Å)"], "bonding": "shortest distance across 2.48 Å (Ni–Tb, the film's atom first); contacts within 1.17 times their covalent radii and 0.7 Å of both atoms' shortest: Ni–Tb 29.9 per nm² at 2.48–3.27 Å, Sc–Tb 2.5 per nm² at 3.29 Å", "structure": {"cell_A": [[-1.818, 9.447, 0.0], [-7.272, -6.298, 0.0], [0.0, 0.0, 38.4]], "symbols": "Tb Tb Tb Tb Tb Tb Tb Tb Tb Tb Tb Tb Tb Tb Tb Tb Tb Tb Tb Tb Tb Tb Tb Tb Tb Tb Tb Tb Tb Tb Tb Tb Tb Tb Tb Sc Ni Sc Ni Ni Ni Sc Ni Sc Ni Ni Ni Sc Ni Sc Ni Ni Ni Sc Ni Sc Ni Ni Ni Sc Ni Sc Ni Ni Ni Sc Ni Sc Ni Ni Ni Sc Ni Sc Ni Ni Ni Sc Ni Sc Ni Ni Ni Sc Ni Sc Ni Ni Ni Sc Ni Sc Ni Ni Ni Sc Ni Sc Ni Ni Ni Sc Ni Sc Ni Ni Ni", "substrate_atoms": 35, "positions_from_the_learned_potential_A": [[-3.64, -2.11, 7.27], [-5.45, -1.05, 10.01], [-3.64, -2.1, 12.87], [-5.41, -1.06, 15.65], [-3.81, -2.03, 18.84], [-5.45, 1.04, 7.27], [-7.27, 2.1, 10.01], [-5.45, 1.05, 12.87], [-7.27, 2.07, 15.71], [-5.39, 1.08, 18.58], [-1.82, 1.04, 7.27], [-3.64, 2.1, 10.01], [-1.82, 1.05, 12.87], [-3.61, 2.12, 15.71], [-1.66, 1.18, 18.86], [-3.64, 4.19, 7.27], [-5.45, 5.25, 10.01], [-3.64, 4.2, 12.87], [-5.48, 5.26, 15.71], [-3.69, 4.23, 18.57], [-7.27, 4.19, 7.27], [-7.27, -4.2, 10.01], [-7.27, 4.2, 12.87], [-7.3, -4.23, 15.65], [-7.27, 4.14, 18.58], [-7.27, -2.11, 7.27], [-1.82, 5.25, 10.01], [-7.27, -2.1, 12.87], [-1.83, 5.3, 15.65], [-7.27, -2.09, 18.4], [-1.82, 7.34, 7.27], [-1.82, -1.05, 10.01], [-1.82, 7.35, 12.87], [-1.81, -1.05, 15.8], [-1.8, 7.16, 18.87], [-0.93, 1.61, 31.13], [-2.75, 3.71, 30.62], [-7.29, -2.06, 30.05], [-4.12, 3.44, 28.67], [-2.3, 5.02, 28.67], [-1.84, 2.65, 28.67], [-7.3, -2.07, 27.13], [-0.94, 1.61, 26.68], [-2.76, 3.71, 26.18], [-5.94, -1.8, 24.68], [-7.75, -3.38, 24.68], [-8.22, -1.02, 24.68], [-2.77, 3.7, 23.26], [-7.3, -2.07, 22.66], [-0.98, 1.67, 22.09], [-1.41, 3.87, 20.65], [-3.29, 2.32, 20.7], [-3.54, 4.72, 21.03], [-5.48, 3.18, 31.13], [-5.48, -4.17, 30.62], [-4.57, 5.81, 30.05], [-6.85, -4.43, 28.67], [-5.02, -2.85, 28.67], [-6.38, 4.23, 28.67], [-4.57, 5.81, 27.13], [-5.48, 3.18, 26.68], [-5.48, -4.17, 26.18], [-3.21, 6.06, 24.72], [-5.04, 4.49, 24.72], [-3.67, -2.58, 24.73], [-5.47, -4.18, 23.26], [-4.61, 5.83, 22.78], [-5.49, 3.18, 21.96], [-5.83, 5.49, 20.71], [-7.8, 4.08, 21.03], [-6.29, -3.1, 20.66], [-1.84, 6.33, 31.13], [-1.84, -1.02, 30.62], [-8.2, 2.66, 30.05], [-3.21, -1.28, 28.67], [-1.39, 0.3, 28.67], [-2.75, 7.38, 28.67], [-8.21, 2.66, 27.13], [-1.85, 6.33, 26.68], [-1.85, -1.02, 26.18], [-6.84, 2.91, 24.71], [-8.67, 1.33, 24.73], [-7.3, -5.74, 24.72], [-1.85, -1.02, 23.23], [-8.22, 2.6, 22.78], [-1.76, 6.33, 22.1], [-2.35, 8.83, 20.83], [-3.97, 7.07, 20.83], [-2.88, -0.08, 20.81], [-4.57, -1.54, 31.13], [-6.39, 0.56, 30.62], [-3.66, 1.09, 30.05], [-7.76, 0.29, 28.67], [-5.93, 1.87, 28.67], [-5.48, -0.5, 28.67], [-3.66, 1.08, 27.13], [-4.57, -1.54, 26.68], [-6.39, 0.56, 26.18], [-2.29, 1.35, 24.73], [-4.12, -0.23, 24.72], [-4.57, 2.14, 24.72], [-6.38, 0.57, 23.27], [-3.61, 1.09, 22.78], [-4.62, -1.61, 22.07], [-5.12, 0.74, 21.05], [-6.92, -0.69, 20.66], [-7.32, 1.71, 20.71]], "relaxed_positions_A": [[-3.64, -2.11, 7.27], [-5.45, -1.05, 10.01], [-3.64, -2.1, 12.87], [-5.41, -1.06, 15.61], [-3.85, -1.99, 18.82], [-5.45, 1.04, 7.27], [-7.27, 2.1, 10.01], [-5.45, 1.05, 12.87], [-7.28, 2.06, 15.67], [-5.39, 1.07, 18.49], [-1.82, 1.04, 7.27], [-3.64, 2.1, 10.01], [-1.82, 1.05, 12.87], [-3.6, 2.12, 15.67], [-1.62, 1.19, 18.84], [-3.64, 4.19, 7.27], [-5.45, 5.25, 10.01], [-3.64, 4.2, 12.87], [-5.49, 5.27, 15.66], [-3.67, 4.24, 18.47], [-7.27, 4.19, 7.27], [-7.27, -4.2, 10.01], [-7.27, 4.2, 12.87], [-7.3, -4.24, 15.62], [-7.27, 4.15, 18.48], [-7.27, -2.11, 7.27], [-1.82, 5.25, 10.01], [-7.27, -2.1, 12.87], [-1.84, 5.29, 15.61], [-7.27, -2.08, 18.34], [-1.82, 7.34, 7.27], [-1.82, -1.05, 10.01], [-1.82, 7.35, 12.87], [-1.82, -1.05, 15.8], [-1.81, 7.13, 18.83], [-0.93, 1.6, 31.06], [-2.75, 3.7, 30.55], [-7.29, -2.07, 29.98], [-4.12, 3.43, 28.6], [-2.29, 5.01, 28.6], [-1.84, 2.64, 28.6], [-7.3, -2.08, 27.06], [-0.93, 1.6, 26.61], [-2.75, 3.7, 26.11], [-5.93, -1.81, 24.61], [-7.76, -3.39, 24.6], [-8.21, -1.02, 24.6], [-2.78, 3.71, 23.17], [-7.3, -2.07, 22.6], [-0.98, 1.67, 22.03], [-1.42, 3.93, 20.6], [-3.27, 2.35, 20.64], [-3.57, 4.75, 20.9], [-5.48, 3.17, 31.06], [-5.47, -4.18, 30.55], [-4.56, 5.8, 29.98], [-6.84, -4.44, 28.6], [-5.02, -2.86, 28.6], [-6.38, 4.22, 28.6], [-4.57, 5.8, 27.06], [-5.48, 3.17, 26.61], [-5.48, -4.17, 26.11], [-3.2, 6.06, 24.63], [-5.04, 4.48, 24.63], [-3.67, -2.59, 24.65], [-5.48, -4.2, 23.18], [-4.61, 5.82, 22.69], [-5.48, 3.17, 21.85], [-5.88, 5.5, 20.66], [-7.82, 4.05, 20.9], [-6.35, -3.13, 20.6], [-1.84, 6.32, 31.06], [-1.84, -1.03, 30.55], [-8.2, 2.65, 29.98], [-3.21, -1.29, 28.6], [-1.39, 0.29, 28.6], [-2.75, 7.37, 28.6], [-8.21, 2.65, 27.06], [-1.84, 6.32, 26.61], [-1.84, -1.03, 26.11], [-6.84, 2.91, 24.64], [-8.66, 1.33, 24.64], [-7.3, -5.75, 24.63], [-1.85, -1.03, 23.16], [-8.2, 2.6, 22.69], [-1.76, 6.32, 22.01], [-2.34, 8.79, 20.77], [-4.0, 7.09, 20.77], [-2.83, -0.06, 20.76], [-4.57, -1.55, 31.06], [-6.38, 0.55, 30.55], [-3.66, 1.08, 29.98], [-7.75, 0.28, 28.6], [-5.93, 1.86, 28.6], [-5.47, -0.51, 28.6], [-3.66, 1.07, 27.06], [-4.57, -1.55, 26.61], [-6.39, 0.55, 26.11], [-2.29, 1.34, 24.65], [-4.11, -0.24, 24.63], [-4.57, 2.13, 24.63], [-6.36, 0.56, 23.18], [-3.62, 1.1, 22.69], [-4.61, -1.62, 22.02], [-5.07, 0.73, 20.92], [-6.85, -0.72, 20.59], [-7.29, 1.68, 20.64]], "largest_force_eV_per_A": 0.028}, "run_times": ["structure search with the learned potential PET-MAD and D3 (107 atoms): 233 s on 16 vCPUs (AMD EPYC).", "r²SCAN+rVV10 relaxation of a slab in our DFT code, 5 runs (35 to 107 atoms): 19 to 455 s each on 16 vCPUs (AMD EPYC, Intel Xeon).", "r²SCAN+rVV10 single point of a slab in our DFT code, 5 runs (35 to 107 atoms): 35 to 513 s each on 16 vCPUs (AMD EPYC, Intel Xeon)."]}